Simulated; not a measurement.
{"formula": "Rb2Li2SiO4", "space_group": "P-1", "property": "point defect", "of": {"defect": "Al on Si's site"}, "method": {"name": "r²SCAN supercell at one k-point, searched from several starting structures in PBEsol, relaxed in VASP, given its energies by single points in our DFT code, corrected for its size, and set against HSE06's band edges", "program": "VASP 6.6.1 for the supercells' structures, with our DFT code for their energies, our DFT code for the band edges and the permittivity, and pydefect 0.10.1 for the correction", "known_error": "Twenty-four acceptors' levels were 0.26 eV from measured ones on average, and mostly too deep; formation energies were 0.5 eV off for Schottky and Frenkel pairs, nearly all in halides, and a like calculation of neutral oxygen vacancies was 0.8 eV off. All those tests but the oxygen vacancies' had VASP's energies for the supercells, and not our DFT code's. The cells weren't relaxed again in our DFT code, which would usually change the energies only slightly. A capture's relaxation and emission peak are more sensitive to that."}, "notes": ["Charges from +1 to −1 were calculated, in a supercell of 72 atoms whose images lie 10.3 Å apart. There, at one mean-value k-point, away from Γ, VASP relaxed nine defect structures with PBEsol, and then, with r²SCAN, the best at each charge that the defect held. A relaxation stops, often at its first step in the second functional, once it is predicted to gain under 4 meV more in the first or 8 meV in the second, and that gain is counted. One that runs out of steps may have up to 50 meV left. The size correction (after Kumagai and Oba) uses a static permittivity of 7.0 to 9.9 by axis.", "The remaining notes are on the crystal's structure and ground state.", "The gap in r²SCAN is typically 20 to 30% too narrow, by our tests."], "caution": "Some of these results are doubtful; see the notes after them.", "structure": {"cell": {"a": 5.458, "b": 5.634, "c": 8.672, "alpha": 83.65, "beta": 74.92, "gamma": 85.94}, "sites": [["Rb", "2i", 0.025, 0.1521, 0.2651], ["Rb", "2i", 0.2911, 0.7256, 0.0205], ["Li", "2i", 0.1971, 0.593, 0.4197], ["Li", "2i", 0.4287, 0.1857, 0.4387], ["Si", "2i", 0.3535, 0.3137, 0.72], ["O", "2i", 0.1398, 0.3581, 0.6128], ["O", "2i", 0.2298, 0.2057, 0.9023], ["O", "2i", 0.4196, 0.8663, 0.3807], ["O", "2i", 0.4994, 0.5598, 0.7191]], "relaxed_in": "r²SCAN", "starting_structure": "a calculated one from the Materials Project"}, "values": {"host_band_gap_eV": 5.73, "stable_charges": [1, 0, -1], "transition_levels": [{"charges": "+1/0", "above_valence_band_eV": null, "below_conduction_band_eV": null}, {"charges": "0/-1", "above_valence_band_eV": 1.49, "below_conduction_band_eV": 4.24}], "formation_energy_with_fermi_level_at_valence_band_top_eV": {"+1": null, "0": 1.23, "-1": 2.73}, "formation_energy_with_fermi_level_in_mid_gap_eV": -0.14, "growth_for_these_energies": {"favours_the_defect": "most", "chemical_potentials_from_elements_at_0_K_eV": {"Al": -7.49, "Si": -9.3}, "in_equilibrium_with": ["O₂ gas at 1000 K and 1 bar", "solid Rb₃LiSiO₄ (structure by analogy)", "solid RbAlO₂ from OQMD", "solid Rb₂Li₃AlO₄ (structure by analogy)"]}, "unpaired_electrons": {"+1": null, "0": 1, "-1": 0}, "capture_of_a_carrier": {"charge_before": 0, "captures": "electron", "zero_phonon_line_eV": 4.24, "relaxation_energy_eV": null, "mean_phonon_energy_meV": null, "huang_rhys_factor": null, "classical_barrier_to_nonradiative_capture_eV": null, "emission_peak_if_radiative_eV": null, "emission_width_at_300_K_eV": null}}, "ground_state": {"method": "r²SCAN", "program": "our DFT code", "energy_above_hull_meV_per_atom": 0, "magnetic_order": "none"}, "notes_on_the_results": {"notes": ["Aligned by the mean electrostatic potential, HSE06's valence-band top lies 0.81 eV below r²SCAN's, and its conduction-band bottom 0.14 eV above r²SCAN's, whose gap is 4.78 eV with the supercell's settings. Unless it is said below, a deep level stays put while those edges move, so its depth changes by that edge's shift.", "The formation energies and levels are from single points in our DFT code with r²SCAN, at the same k-point, on the structures that VASP relaxed: the perfect cell's and the defect's at charges of +1, 0 and −1. The elements' energies are our DFT code's too, as the chemical potentials are. The structures, the spins, the orbitals that decide which states count and the relaxation that follows a capture are VASP's. So are r²SCAN's own gap and band edges above, and the energy by which the perfect crystal traps a carrier, which therefore compares only roughly with the energies here.", "At a charge of −1, it has 4 O at 1.74 to 1.80 Å, where Si had 4 O at 1.62 to 1.67 Å. At a charge of 0, with one unpaired electron and 81% of the atoms' spin on two O, it has 4 O at 1.76 Å, where Si had 4 O at 1.62 to 1.67 Å. At a charge of +1, it has 4 O at 1.68 to 1.81 Å, where Si had 4 O at 1.62 to 1.67 Å, and lies 0.4 Å off the site, and one O atom has moved 1.0 Å off its site, and two O have formed a bond of 1.56 Å.", "At a charge of 0 the defect can capture an electron from the conduction-band bottom, which frees 4.24 eV. The energy that the atoms then give to phonons is too sensitive to the small forces that were left on the initial structure, so it isn't given, and nor is what follows from it. Any error in HSE06's gap passes into these energies.", "O₂ is taken as no richer than at 1000 K and 1 bar, and all else is at 0 K. With the Fermi level less than 3.00 eV below the conduction-band bottom its energy is below zero, so it would form until it had pushed the Fermi level back.", "The level (+1/0) lies inside r²SCAN's own valence band, and would leave the gap if it moved with that edge to HSE06's. By this method, the last hole at a charge of +1 is bound hardly more deeply, if at all, than one that traps itself in the perfect crystal, which gains 0.89 eV with its self-interaction avoided. So it may belong or pass to the host, and that charge may not be stable. This Al has no valence electron left to give once the defect's charge is −1, so at +1 the further holes are on the host's atoms. Only the nearest neighbours are listed, so longer bonds may be left out. HSE06 often makes so wide a gap too narrow, by a few tenths of an eV or, in the widest, by over 2 eV, so levels may lie further from one edge or both than is given, and one just inside the true gap may be missed. The edges' error also passes into the formation energies of charged states, and of those with a shallow or localised carrier.", "With two or more holes, this defect may have a lower structure than the search found, since two O atoms can then bond, and not every pair was tried. So the values that this is likeliest to change aren't given, and the others are for the structures that were found."]}, "run_times": {"this_property": ["Our DFT code, r²SCAN single point (18 atoms, 36 k-points): 9 s on 4 vCPUs (Intel Xeon).", "Our DFT code, HSE06 single point with band energies (18 atoms, 24 k-points, bands at 1 k-point): 49 s on 16 vCPUs (AMD EPYC).", "Our DFT code, r²SCAN single point with band energies (18 atoms, 84 k-points, bands at 4 k-points): 8 s on 16 vCPUs (Intel Xeon).", "Our DFT code, r²SCAN DFPT Γ-point phonons, permittivity and Born charges with their ground state (18 atoms, 36 k-points, further k-points of its own for the field's response): 1.7 min on 4 vCPUs (Intel Xeon 6975P-C).", "pydefect, finite-size charge corrections, 10 runs: 2 to 3 s each on 4 vCPUs, summing to 22 s.", "Our DFT code, r²SCAN single point, 4 runs (72 atoms, 1 k-point): from 46 s (charged cell) to 97 s (spin-polarised) on 4 vCPUs (Intel Xeon), summing to 4.1 min.", "Its runs, timed or not, include those on the perfect crystal, and any on an element, but not those behind its hull of competing phases."]}}